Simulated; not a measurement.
{"formula": "NdEr3S6", "space_group": "P2_1/m", "property": "point defect", "of": {"defect": "interstitial H"}, "method": {"name": "r²SCAN supercell at one k-point, searched from several starting structures in PBEsol, corrected for its size, and set against HSE06's band edges", "program": "VASP 6.6.1, with our DFT code for the band edges and the permittivity, and pydefect 0.10.1 for the correction", "known_error": "Hydrogen's levels were 0.07 eV from measured ones on average in eight semiconductors; formation energies were 0.5 eV off for Schottky and Frenkel pairs, nearly all in halides, and a like calculation of neutral oxygen vacancies was 0.8 eV off."}, "notes": ["Charges from +1 to −1 were calculated, in a supercell of 60 atoms whose images lie 11.0 Å apart. There, at one mean-value k-point, away from Γ, VASP relaxed eleven defect structures with PBEsol, and then, with r²SCAN, the best at each charge that the defect held. A relaxation stops, often at its first step in the second functional, once it is predicted to gain under 4 meV more in the first or 8 meV in the second, and that gain is counted. One that runs out of steps may have up to 50 meV left. The size correction (after Kumagai and Oba) uses a static permittivity of 14.3 to 16.9 by axis.", "H₂ is taken as no richer than at 1000 K and 1 bar, and all else is at 0 K. Steam and hydrogen's other gaseous compounds are counted only as solids at 0 K, so in a crystal that hydrogen reduces easily the true formation energy is higher.", "Only its likeliest places were calculated, so a lower one may have been missed. Only the nearest neighbours are listed, so longer bonds may be left out.", "The remaining notes are on the crystal's structure and ground state.", "Nd and Er are calculated as trivalent, with their 4f electrons held in the core, so those moments and levels are left out. Their PAW files are pslibrary's, regenerated with an added f projector that was set by agreement with VASP.", "The gap in r²SCAN is typically 20 to 30% too narrow, by our tests."], "values": {"host_band_gap_eV": 1.8, "stable_charges": [1, -1], "transition_levels": [{"charges": "+1/-1", "above_valence_band_eV": 1.42, "below_conduction_band_eV": 0.38}], "formation_energy_with_fermi_level_at_valence_band_top_eV": {"+1": 0.21, "-1": 3.05}, "formation_energy_with_fermi_level_in_mid_gap_eV": 1.11, "growth_for_these_energies": {"favours_the_defect": "most", "chemical_potentials_from_elements_at_0_K_eV": {"H": -0.71}, "in_equilibrium_with": ["H₂ gas at 1000 K and 1 bar"]}}, "structure": {"cell": {"a": 10.992, "b": 3.952, "c": 11.262, "beta": 108.85}, "sites": [["Nd", "2e", 0.0492, 0.25, 0.1952], ["Er", "2e", 0.1614, 0.25, 0.5868], ["Er", "2e", 0.4412, 0.25, 0.3328], ["Er", "2e", 0.6801, 0.25, 0.0019], ["S", "2e", 0.1186, 0.25, 0.9635], ["S", "2e", 0.3944, 0.25, 0.5584], ["S", "2e", 0.4777, 0.25, 0.1117], ["S", "2e", 0.7343, 0.25, 0.7719], ["S", "2e", 0.8027, 0.25, 0.2513], ["S", "2e", 0.9182, 0.25, 0.5932]], "relaxed_in": "r²SCAN", "starting_structure": "a calculated one from the Materials Project"}, "ground_state": {"method": "r²SCAN", "program": "our DFT code", "energy_above_hull_meV_per_atom": 0, "magnetic_order_without_4f_moments": "none"}, "notes_on_the_results": {"notes": ["Aligned by the mean electrostatic potential, HSE06's valence-band top lies 0.36 eV below r²SCAN's, and its conduction-band bottom 0.11 eV above r²SCAN's, whose gap is 1.33 eV with the supercell's settings. The 4f electrons of Nd and Er are held in the core, so any band edge, level or trapping that they would bring is left out. Unless it is said below, a deep level stays put while those edges move, so its depth changes by that edge's shift.", "The level (+1/−1) takes more than one electron at once (negative U), and there the charge 0 lies 0.34 eV higher by a hydrogen-like estimate.", "At a charge of +1, it has 2 S at 1.52 to 1.74 Å. At a charge of −1, it has 2 Er at 2.13 to 2.48 Å and 1 Nd at 2.16 Å."]}, "run_times": {"this_property": ["Our DFT code, r²SCAN single point (20 atoms, 24 k-points): 19 s on 4 vCPUs (Intel Xeon).", "Our DFT code, HSE06 single point (20 atoms, 48 k-points): 1.9 min on 32 vCPUs (AMD EPYC).", "Our DFT code, r²SCAN single point with band energies (20 atoms, 48 k-points, bands at 4 k-points): 24 s on 4 vCPUs (Intel Xeon).", "Our DFT code, r²SCAN DFPT Γ-point phonons, permittivity and Born charges with their ground state (20 atoms, 48 k-points, 336-point k-mesh for the field's response in a reduced basis): 34 min on 16 vCPUs (Intel Xeon).", "pydefect, finite-size charge corrections, 11 runs: 2 to 3 s each on 4 vCPUs (AMD EPYC), summing to 25 s.", "Its runs, timed or not, include those on the perfect crystal, and any on an element, but not those behind its hull of competing phases."]}}